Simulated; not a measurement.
{"material": "I4/mcm Ta₂Si(101) on Fm-3m NdSe(100)", "family": "joints between two conductors", "design": {"substrate": "NdSe", "film": "Ta2Si", "fit": 1}, "method": "One abrupt interface between two stoichiometric slabs in vacuum, at 0 K, with the film strained to the substrate. Indices are on the axes of each space group's standard setting. Each crystal was relaxed beforehand in r²SCAN+rVV10 in VASP. The learned potential PET-MAD ranked its faces and endings, and with D3 chose the arrangement, and but for magnetic metals and some other magnets set the film's thinning and inner displacements and each slab's far face, which DFT holds as they are. r²SCAN+rVV10 in our DFT code (PAW, 480 eV, dipole correction) relaxed up to 6 Å on each side of the interface, and the same atoms of each slab alone, for up to three pairs of endings. The values are those of the pair with the highest work of separation less the cost of its two cuts, which is the potential's less what the bare slabs gain in DFT.", "check_against_measurements": {"summary": "The works were compared with published values for 30 pairs. The 6 pairs of solid elements, whose values rest on estimated surface energies, were 0.27 J/m² off (root mean square), but the 24 of a metal on a carbide, nitride or boride, mostly measured as liquid drops and then raised by 28% (the median by which the solid metals' calculated surface energies exceed their liquids' measured surface tensions), were 1.3 J/m² too high on average, and their differences hardly beat predicting none (1.15 against 1.26 J/m²). The work functions of 41 faces, nearly all of elements, were 0.31 eV off, and 0.11 eV too low on average. Works between other compounds, and the distance, are unchecked. About a fifth of the library was added after this comparison: most of its magnets, ordered alloys and semimetals, every crystal of over 24 atoms, and those with Pr, Nd or a noble gas.", "properties": {"work of separation": {"bar": "missed, with an error in a change of 1.18 J/m², against a bar of 0.45 and 1.44 for predicting no change", "least_change_taken_as_resolved": "1.45 J/m²"}, "contact potential": {"bar": "missed, with an error in a change of 0.41 eV, against a bar of 0.30 and 0.82 for predicting no change", "least_change_taken_as_resolved": "0.45 eV"}}}, "warnings": ["The 4f electrons of Nd are held in the core, as for a trivalent atom, by pslibrary's PAW files with an added f projector that was set by agreement with VASP.", "Nothing tests whether the two crystals would react, or whether this interface could be grown. Other faces, endings or oxygen contents can give very different values."], "substrate": {"formula": "NdSe", "space_group": "Fm-3m", "lattice_lengths_A": [5.956, 5.956, 5.956], "face": "(100)", "cells_in_the_ending": 1, "outer_planes_before_relaxing": "NdSe, NdSe at 3.0 Å", "bare_work_function_eV": 2.52}, "film": {"formula": "Ta2Si", "space_group": "I4/mcm", "lattice_lengths_A": [6.152, 6.152, 5.042], "face": "(101)", "cells_in_the_ending": 1, "outer_planes_before_relaxing": "Ta, Si at 0.3 Å, Ta at 0.7 Å, Ta at 1.9 Å", "note": "The lattice lengths are the unstrained crystal's, and the bare levels the strained film's.", "bare_work_function_eV": 4.1}, "fit": "5 cells of Ta₂Si(101) on 7 of NdSe(100), with [010] along [001], in 124.2 Å² and 146 atoms; the film is strained by +4.8% and −3.2% in the plane and +0.0% along its normal", "values": {"work_of_separation_J_per_m2": 1.83, "shortest_distance_across_A": 2.7, "contact_potential_eV": 1.59}, "standard_errors": {}, "definitions": {"work_of_separation_J_per_m2": "The energy to part the interface into two relaxed slabs, with the film still strained.", "shortest_distance_across_A": "The shortest distance between an atom of the substrate and one of the film.", "contact_potential_eV": "The film's work function less the substrate's, on the bare faces that join."}, "search": ["the learned potential PET-MAD, with D3's dispersion, relaxed 32 placings, and has a work of separation of 1.79 J/m² for this one", "NdSe ends, before relaxing and in one cell of its face, in NdSe, NdSe at 3.0 Å", "Ta₂Si ends, before relaxing and in one cell of its face, in Ta, Si at 0.3 Å, Ta at 0.7 Å, Ta at 1.9 Å", "the potential has no spin, and was given La in place of Nd"], "other_endings": [], "bonding": "shortest distance across 2.70 Å (Ta–Se, the film's atom first); contacts within 1.17 times their covalent radii and 0.7 Å of both atoms' shortest: Ta–Se 5.6 per nm² at 2.70–3.25 Å, Si–Nd 6.4 per nm² at 2.83–3.53 Å, Ta–Nd 9.7 per nm² at 3.13–3.56 Å", "structure": {"cell_A": [[4.212, 4.212, 0.0], [-16.847, 12.635, 0.0], [0.0, 0.0, 35.84]], "symbols": "Nd Se Nd Se Nd Se Nd Se Nd Se Nd Se Nd Se Nd Se Nd Se Nd Se Nd Se Nd Se Nd Se Nd Se Nd Se Nd Se Nd Se Nd Se Nd Se Nd Se Nd Se Nd Se Nd Se Nd Se Nd Se Nd Se Nd Se Nd Se Ta Si Ta Ta Si Ta Ta Si Ta Ta Si Ta Ta Si Ta Ta Si Ta Ta Si Ta Ta Si Ta Ta Si Ta Ta Si Ta Ta Si Ta Ta Si Ta Ta Si Ta Ta Si Ta Ta Si Ta Ta Si Ta Ta Si Ta Ta Si Ta Ta Si Ta Ta Si Ta Ta Si Ta Ta Si Ta Ta Si Ta Ta Si Ta Ta Si Ta Ta Si Ta Ta Si Ta Ta Si Ta Ta Si Ta Ta Si Ta", "substrate_atoms": 56, "positions_from_the_learned_potential_A": [[-10.53, 14.75, 7.23], [-12.64, 12.64, 6.91], [-12.64, 12.64, 10.1], [-10.53, 14.74, 10.14], [-10.66, 14.64, 13.19], [-12.75, 12.52, 13.16], [-12.86, 12.31, 16.21], [-10.88, 14.51, 16.4], [-6.32, 10.54, 7.23], [-8.42, 8.43, 6.91], [-8.42, 8.43, 10.1], [-6.32, 10.53, 10.14], [-6.44, 10.4, 13.15], [-8.55, 8.3, 13.17], [-8.7, 8.01, 16.29], [-6.65, 10.11, 16.21], [-10.53, 10.54, 7.23], [-8.42, 12.64, 6.91], [-8.42, 12.64, 10.1], [-10.53, 10.53, 10.14], [-10.69, 10.37, 13.14], [-8.59, 12.48, 13.2], [-8.81, 12.21, 16.31], [-10.9, 10.06, 16.19], [-2.11, 6.32, 7.23], [-4.21, 4.22, 6.91], [-4.21, 4.21, 10.1], [-2.11, 6.32, 10.14], [-1.98, 6.44, 13.17], [-4.07, 4.34, 13.22], [-3.8, 4.69, 16.79], [-1.73, 6.86, 16.17], [-6.32, 6.32, 7.23], [-4.21, 8.43, 6.91], [-4.21, 8.43, 10.1], [-6.32, 6.32, 10.14], [-6.31, 6.31, 13.05], [-4.2, 8.43, 13.2], [-4.19, 8.55, 16.71], [-6.2, 6.35, 15.86], [2.1, 2.11, 7.23], [-0.0, 0.01, 6.91], [-0.0, 0.0, 10.1], [2.11, 2.11, 10.14], [-14.72, 14.76, 13.17], [0.01, 0.03, 13.16], [0.02, 0.16, 16.23], [-14.61, 14.72, 16.67], [-2.11, 2.11, 7.23], [-0.0, 4.22, 6.91], [-0.0, 4.21, 10.1], [-2.11, 2.11, 10.14], [-1.96, 2.25, 13.16], [0.15, 4.37, 13.29], [0.44, 4.75, 16.7], [-1.68, 2.66, 16.15], [-3.24, 8.3, 28.85], [-8.03, 11.71, 28.93], [-5.59, 10.51, 28.3], [-5.66, 7.99, 27.15], [-3.2, 6.84, 26.79], [-8.0, 10.33, 26.48], [-5.51, 10.47, 25.22], [-4.38, 8.02, 24.87], [-7.0, 7.75, 24.53], [-7.96, 10.32, 23.29], [-5.53, 9.21, 22.91], [-4.45, 6.74, 22.58], [-6.97, 7.73, 21.3], [-6.69, 10.4, 21.03], [-4.28, 9.26, 20.59], [-4.32, 6.71, 19.56], [-7.8, 11.64, 19.07], [-6.89, 9.17, 18.82], [-2.39, 3.25, 28.85], [-7.19, 6.66, 28.93], [-4.75, 5.45, 28.3], [-0.6, 7.15, 27.15], [-2.36, 1.78, 26.79], [-2.95, 9.48, 26.48], [-4.67, 5.42, 25.22], [-3.54, 2.97, 24.87], [-1.95, 6.91, 24.53], [-2.94, 9.47, 23.27], [-4.71, 4.14, 22.94], [0.61, 5.88, 22.58], [-1.94, 6.83, 21.35], [-5.92, 5.29, 20.99], [-3.49, 4.16, 20.66], [0.69, 5.85, 19.63], [-6.94, 6.48, 18.86], [-1.81, 7.99, 18.87], [-14.19, 15.04, 28.85], [-2.13, 5.81, 28.93], [0.3, 4.61, 28.3], [0.24, 2.1, 27.15], [-14.15, 13.57, 26.79], [-2.11, 4.43, 26.48], [0.39, 4.57, 25.22], [1.51, 2.13, 24.87], [-1.11, 1.85, 24.53], [-2.09, 4.4, 23.28], [0.35, 3.28, 22.93], [-15.37, 13.48, 22.58], [-1.08, 1.76, 21.33], [-0.86, 4.37, 21.0], [1.62, 3.24, 20.66], [-15.31, 13.46, 19.3], [-1.92, 5.45, 19.04], [-1.15, 2.96, 18.79], [-9.13, 14.2, 28.85], [2.92, 4.97, 28.93], [-15.7, 12.19, 28.3], [-11.55, 13.89, 27.15], [-9.1, 12.73, 26.79], [2.95, 3.59, 26.48], [-15.62, 12.16, 25.22], [-10.28, 13.92, 24.87], [-12.9, 13.65, 24.53], [2.97, 3.56, 23.25], [-11.44, 15.1, 22.93], [-10.31, 12.68, 22.59], [-12.87, 13.64, 21.31], [-12.59, 16.24, 20.94], [-14.36, 10.93, 20.69], [-10.26, 12.7, 19.47], [3.05, 4.62, 18.98], [-12.68, 14.84, 18.77], [-8.29, 9.15, 28.85], [-13.08, 12.55, 28.93], [-10.65, 11.35, 28.3], [-10.71, 8.84, 27.15], [-8.25, 7.68, 26.79], [-13.06, 11.17, 26.48], [-10.56, 11.31, 25.22], [-9.44, 8.87, 24.87], [-7.85, 12.8, 24.53], [-13.03, 11.16, 23.28], [-10.57, 10.07, 22.95], [-9.45, 7.62, 22.58], [-7.79, 12.84, 21.37], [-11.74, 11.23, 21.03], [-9.27, 10.17, 20.69], [-9.35, 7.66, 19.55], [-12.86, 12.25, 19.07], [-11.47, 9.94, 18.82]], "relaxed_positions_A": [[-10.53, 14.75, 7.23], [-12.64, 12.64, 6.91], [-12.64, 12.64, 10.1], [-10.53, 14.74, 10.14], [-10.65, 14.64, 13.19], [-12.75, 12.54, 13.1], [-12.77, 12.36, 16.1], [-10.81, 14.56, 16.25], [-6.32, 10.54, 7.23], [-8.42, 8.43, 6.91], [-8.42, 8.43, 10.1], [-6.32, 10.53, 10.14], [-6.42, 10.4, 13.1], [-8.54, 8.31, 13.08], [-8.63, 8.08, 16.1], [-6.58, 10.18, 16.08], [-10.53, 10.54, 7.23], [-8.42, 12.64, 6.91], [-8.42, 12.64, 10.1], [-10.53, 10.53, 10.14], [-10.69, 10.38, 13.07], [-8.58, 12.48, 13.13], [-8.77, 12.26, 16.18], [-10.84, 10.1, 16.0], [-2.11, 6.32, 7.23], [-4.21, 4.22, 6.91], [-4.21, 4.21, 10.1], [-2.11, 6.32, 10.14], [-1.96, 6.48, 13.07], [-4.05, 4.36, 13.15], [-3.78, 4.7, 16.69], [-1.7, 6.86, 16.01], [-6.32, 6.32, 7.23], [-4.21, 8.43, 6.91], [-4.21, 8.43, 10.1], [-6.32, 6.32, 10.14], [-6.28, 6.34, 12.98], [-4.18, 8.46, 13.16], [-4.13, 8.64, 16.61], [-6.13, 6.41, 15.76], [2.1, 2.11, 7.23], [-0.0, 0.01, 6.91], [-0.0, 0.0, 10.1], [2.11, 2.11, 10.14], [-14.69, 14.81, 13.21], [0.06, 0.06, 13.11], [0.06, 0.18, 16.14], [-14.58, 14.79, 16.35], [-2.11, 2.11, 7.23], [-0.0, 4.22, 6.91], [-0.0, 4.21, 10.1], [-2.11, 2.11, 10.14], [-1.94, 2.26, 13.06], [0.17, 4.39, 13.21], [0.47, 4.79, 16.56], [-1.66, 2.67, 15.97], [-3.28, 8.25, 28.77], [-8.08, 11.66, 28.85], [-5.64, 10.45, 28.22], [-5.7, 7.94, 27.07], [-3.24, 6.78, 26.71], [-8.05, 10.27, 26.4], [-5.55, 10.42, 25.14], [-4.43, 7.97, 24.79], [-7.05, 7.7, 24.44], [-7.99, 10.23, 23.18], [-5.56, 9.15, 22.82], [-4.49, 6.68, 22.52], [-7.0, 7.72, 21.18], [-6.74, 10.38, 20.89], [-4.34, 9.23, 20.49], [-4.38, 6.7, 19.41], [-7.87, 11.65, 18.93], [-6.95, 9.13, 18.72], [-2.44, 3.2, 28.77], [-7.23, 6.6, 28.85], [-4.8, 5.4, 28.22], [-0.65, 7.1, 27.07], [-2.4, 1.73, 26.71], [-2.99, 9.43, 26.4], [-4.71, 5.36, 25.14], [-3.59, 2.92, 24.79], [-2.0, 6.86, 24.44], [-2.96, 9.38, 23.16], [-4.74, 4.08, 22.83], [0.56, 5.82, 22.49], [-1.98, 6.81, 21.23], [-5.97, 5.27, 20.86], [-3.54, 4.13, 20.53], [0.65, 5.81, 19.51], [-7.0, 6.43, 18.76], [-1.89, 7.99, 18.77], [-14.23, 14.99, 28.77], [-2.18, 5.76, 28.85], [0.26, 4.56, 28.22], [0.19, 2.04, 27.07], [-14.2, 13.52, 26.71], [-2.15, 4.38, 26.4], [0.34, 4.52, 25.14], [1.47, 2.08, 24.79], [-1.15, 1.8, 24.44], [-2.13, 4.31, 23.16], [0.32, 3.22, 22.84], [-15.41, 13.42, 22.51], [-1.09, 1.71, 21.21], [-0.9, 4.32, 20.87], [1.58, 3.21, 20.54], [-15.38, 13.44, 19.2], [-1.94, 5.44, 18.9], [-1.23, 2.95, 18.66], [-9.18, 14.15, 28.77], [2.87, 4.92, 28.85], [-15.75, 12.14, 28.22], [-11.6, 13.84, 27.07], [-9.14, 12.68, 26.71], [2.9, 3.53, 26.4], [-15.66, 12.1, 25.14], [-10.33, 13.87, 24.79], [-12.95, 13.59, 24.44], [2.93, 3.47, 23.13], [-11.47, 15.04, 22.84], [-10.35, 12.61, 22.5], [-12.89, 13.6, 21.19], [-12.62, 16.2, 20.82], [-14.42, 10.89, 20.58], [-10.35, 12.67, 19.33], [2.98, 4.59, 18.83], [-12.75, 14.83, 18.63], [-8.33, 9.09, 28.77], [-13.13, 12.5, 28.85], [-10.69, 11.3, 28.22], [-10.76, 8.78, 27.07], [-8.3, 7.62, 26.71], [-13.1, 11.12, 26.4], [-10.61, 11.26, 25.14], [-9.48, 8.81, 24.79], [-7.89, 12.75, 24.44], [-13.06, 11.07, 23.15], [-10.6, 10.01, 22.85], [-9.51, 7.56, 22.5], [-7.82, 12.81, 21.25], [-11.79, 11.18, 20.88], [-9.32, 10.12, 20.58], [-9.41, 7.61, 19.39], [-12.95, 12.22, 18.92], [-11.41, 9.96, 18.64]], "largest_force_eV_per_A": 0.035}, "run_times": ["structure search with the learned potential PET-MAD and D3 (146 atoms): 205 s on 16 vCPUs (AMD EPYC).", "r²SCAN+rVV10 relaxation of a slab in our DFT code, 3 runs (56 to 146 atoms): 173 to 1,370 s each on 16 vCPUs (Intel Xeon).", "r²SCAN+rVV10 single point of a slab in our DFT code, 3 runs (56 to 146 atoms): 53 to 512 s each on 16 vCPUs (AMD EPYC, Intel Xeon)."]}